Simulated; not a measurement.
{"film": "amorphous Nb₂O₅", "guest": "Ta", "charge": "+5", "method": "Plane-wave PAW DFT in our DFT code, at Γ, in fixed periodic cells with one added atom of the guest. Many starts were proposed by a learned potential, and r²SCAN found every structure here, with a cutoff of 330 eV, coarse grids and a held total spin. Energies are single points at those structures, with a free spin and the program's search for lower electronic states, in r²SCAN, r²SCAN+rVV10 and PBEsol at 570 eV, and in HSE06 and DD-PBE0 at 510 eV. (The cutoffs are smooth, and the program's warnings quote their upper ends, 10% higher.) Another method may prefer another site, spin or path than r²SCAN's. DD-PBE0 is PBE0 with 1/ε∞ of exact exchange, here 0.21. A full shell with a wide gap was tested for a magnetic state only in r²SCAN. There is no spin–orbit coupling, and no thermal or zero-point term. A cell's highest filled and lowest empty Kohn–Sham levels are given where they lie at the guest, shifted for its images, which can put them outside the gap.", "cells": "The film is modelled by 6 periodic cells, with no surface, which were chosen from 8 for a low energy and a wide gap. First the learned potential PET-MAD-S 1.6 quenched them from the melt at a median rate of about 60 K/ps, with springs to keep hot anions from pairing. r²SCAN, in an earlier build of our DFT code, then aged each by keeping whichever of over 100 local disturbances lowered it, and r²SCAN+rVV10 relaxed it to zero stress. This record uses 2 of them.", "check_against_measurements": "This film and charge haven't been checked. In the method's main check, which it missed, singly charged ions' barriers in SiO₂ and As₂Se₃ were about a quarter too low. Six looser comparisons were from 56% too low to 31% too high, and four disputed or doubtful measurements were missed by factors of 2 to 9.", "known_errors": "Cells' barriers scatter by a median 21% of their mean. A missed chain leaves a barrier too high, and a missed site too low. Searched twice as hard from another seed, 11 barriers under 2.8 eV moved by a mean of 7% (37% at worst). Higher ones are usually too high: 11 moved by a mean of 12% (39% at worst), mostly downwards. The RPA, at r²SCAN's structures, differed from 113 full shells' barriers by a mean of 4%, and VASP's r²SCAN from 14 barriers by 1%. In cells four times as large, 9 barriers at charge +1 moved by a mean of 1.4%, and 3 other saddles weren't found again. Real films have rarer and deeper traps, and other defects, than a few small cells do.", "film_alone": {"atoms_in_a_cell": {"Nb": 30, "O": 75}, "density_g_per_cm3": 4.68, "r²SCAN_permittivity_at_Γ_as_a_median_of_three_cells": {"static": 28.26, "optical": 4.8}, "gap_at_Γ_eV": {"r²SCAN": 3.12, "r²SCAN+rVV10": 3.12, "PBEsol": 2.72, "HSE06": 4.12, "DD-PBE0": 4.53}}, "definitions": "A cell's barrier is the highest top on the lowest chain of hops found that takes the guest from its lowest site to a site at least 10 Å away, and counts from the lowest site. The search, in r²SCAN, pulled the guest from the low sites in many directions, ran elastic bands between some of them, converged the saddles that mattered, and relaxed to both sides of each. The other methods were run only at the first site and r²SCAN's one or two highest tops, so they can miss their own highest. It's that atom's own barrier, with no field and no other defect. The charge is the whole cell's, and the barrier has no correction for its images. The film's strain energy is that of its atoms as they stand, with the guest taken away, over the untouched film. Its lasting change compares the last site with the first, each emptied and relaxed. Two of the film's atoms count as bonded up to 0.33 Å over their covalent radii's sum, unless both are Si, Ge, B or P and they share two or more N, O or C neighbours. A bond is listed as broken or made only if their distance also changes by over 0.5 Å, and a metal's contacts with metals, Si or Ge aren't listed.", "this_charge's_mean_energy_over_the_stablest_at_mid-gap_eV": {"r²SCAN": 0.0, "HSE06": 0.0}, "mean_barrier_eV": {"r²SCAN": 4.22, "r²SCAN+rVV10": 4.19, "PBEsol": 3.78, "HSE06": 4.37, "DD-PBE0": 4.31}, "methods_spread_percent_of_r²SCAN's": 14, "methods_agree_on_the_cells'_order": true, "rates": {"about": "log₁₀ of the rate a second of such a move, from each method's mean barrier, with an assumed prefactor of 10¹³ a second, no field, and the film and the charge unchanged. An error of 0.2 eV is 1.5 powers of ten at 400 °C.", "100 °C": {"r²SCAN": -44.0, "r²SCAN+rVV10": -43.6, "PBEsol": -38.1, "HSE06": -46.0, "DD-PBE0": -45.2, "r²SCAN's_slowest_and_fastest_cells": [-48.5, -39.4]}, "400 °C": {"r²SCAN": -18.6, "r²SCAN+rVV10": -18.4, "PBEsol": -15.3, "HSE06": -19.7, "DD-PBE0": -19.3, "r²SCAN's_slowest_and_fastest_cells": [-21.1, -16.1]}}, "by_cell": {"cell 1": {"search": "6 paths that a learned potential proposed, 272 pulls and 13 bands met 267 sites and 43 converged saddles, in 18,523 force calls, of which the last 4,710 gained little or nothing.", "barrier_eV": {"r²SCAN": 3.88, "r²SCAN+rVV10": 3.79, "PBEsol": 3.36, "HSE06": 4.14, "DD-PBE0": 4.09, "RPA on r²SCAN's orbitals, at Γ only, with a screening cutoff of 400 eV": 3.92}, "r²SCAN": {"lowest_site": {"film's_bonds_changed": {"broken": {"Nb–O": 12}, "made": {"Nb–O": 6}}, "neighbours_Å": "O 1.80, O 1.89, O 1.92, O 1.97, O 2.26, O 2.35", "guest's_Bader_charge_e": 3.03, "cell's_moment_μB": 0, "film's_strain_energy_eV": 10.7, "atoms_within_3.6_Å_of_the_guest_xyz": "O -1.68 0.26 -0.61; O 0.94 -0.51 -1.56; O 0.87 1.70 -0.05; O -0.12 -1.75 0.89; O -0.22 0.48 2.19; O 1.92 -0.38 1.31; Nb 0.87 -1.32 2.76; O 0.40 -3.02 -1.31; O -0.98 3.29 -0.56; O 3.49 0.80 -0.35"}, "highest_top": {"distance_from_the_lowest_site_Å": 4.3, "film's_bonds_changed_since_then": {"broken": {"Nb–O": 11}, "made": {"Nb–O": 15}}, "guest's_Bader_charge_e": 2.98, "cell's_moment_μB": 0, "film's_strain_energy_eV": 11.82, "atoms_within_3.6_Å_of_the_guest_xyz": "O -1.22 -1.39 0.49; O -0.24 -0.86 -1.70; O -0.73 1.73 -0.42; O 1.65 -1.02 0.06; O 0.78 1.06 1.53; O 1.62 1.66 -1.21; Nb -0.86 -2.73 -0.97; O -1.52 0.11 2.69; Nb -0.32 2.71 1.56; O 0.91 -1.47 2.64; Nb 2.53 -0.18 1.95; O -1.70 1.28 -2.64; Nb -0.25 2.64 -2.26"}, "hops": [{"neighbours_at_the_top_Å": "O 1.88, O 1.88, O 1.89, O 2.01, O 2.23, O 2.29", "neighbours_there_Å": "O 1.84, O 1.96, O 1.98, O 2.05, O 2.06, O 2.06, O 2.88", "guest_moves_Å": 1.3, "film's_largest_move_Å": 2.4, "lesser_sites_passed": 1}, {"neighbours_at_the_top_Å": "O 1.94, O 1.97, O 2.04, O 2.06, O 2.12, O 2.29, O 2.40, O 2.43", "neighbours_there_Å": "O 1.96, O 1.98, O 1.99, O 2.02, O 2.08, O 2.10, O 2.29", "guest_moves_Å": 2.9, "film's_largest_move_Å": 1.9, "lesser_sites_passed": 2}, {"neighbours_there_Å": "O 1.84, O 1.92, O 1.94, O 1.96, O 1.97, O 2.86", "guest_moves_Å": 2.0, "film's_largest_move_Å": 1.7, "lesser_sites_passed": 3}, {"top_is": "the highest point of a pull or a band, as no saddle converged", "neighbours_at_the_top_Å": "O 1.85, O 1.89, O 2.06, O 2.12, O 2.13, O 2.15, O 2.24", "neighbours_there_Å": "O 1.83, O 2.01, O 2.02, O 2.04, O 2.06, O 2.14", "guest_moves_Å": 3.0, "film's_largest_move_Å": 2.0, "lesser_sites_passed": 4}, {"neighbours_at_the_top_Å": "O 1.83, O 1.85, O 1.96, O 1.99, O 2.39, O 2.65, O 2.75", "neighbours_there_Å": "O 1.88, O 1.89, O 1.96, O 2.02, O 2.02, O 2.34", "guest_moves_Å": 1.8, "film's_largest_move_Å": 0.8, "lesser_sites_passed": 1}, {"neighbours_at_the_top_Å": "O 1.80, O 1.86, O 1.89, O 2.04, O 2.63, O 2.78", "neighbours_there_Å": "O 1.86, O 1.88, O 1.97, O 2.01, O 2.19, O 2.21", "guest_moves_Å": 2.2, "film's_largest_move_Å": 1.2, "lesser_sites_passed": 1}], "film's_bonds_changed_at_the_end": {"broken": {"Nb–O": 10}, "made": {"Nb–O": 14}}, "lasting_change_in_the_film_eV": -2.28}}, "cell 2": {"search": "299 pulls and 11 bands met 293 sites and 16 converged saddles, in 18,456 force calls, of which the last 4,896 gained little or nothing.", "barrier_eV": {"r²SCAN": 4.56, "r²SCAN+rVV10": 4.59, "PBEsol": 4.2, "HSE06": 4.6, "DD-PBE0": 4.54}, "r²SCAN": {"lowest_site": {"film's_bonds_changed": {"broken": {"Nb–O": 11}, "made": {"Nb–O": 13}}, "neighbours_Å": "O 1.86, O 1.95, O 1.96, O 1.98, O 2.03, O 2.30", "guest's_Bader_charge_e": 3.04, "cell's_moment_μB": 0, "film's_strain_energy_eV": 9.69, "atoms_within_3.6_Å_of_the_guest_xyz": "O -0.15 1.65 0.86; O 1.88 0.13 -0.49; O -1.64 -0.94 0.53; O 0.60 -1.11 1.53; O -0.75 0.04 -1.89; O 0.15 -2.15 -0.81; Nb -0.95 -2.74 0.79; Nb -1.15 -1.97 -2.27; O -1.95 2.47 -1.30"}, "highest_top": {"distance_from_the_lowest_site_Å": 1.3, "film's_bonds_changed_since_then": {"broken": {"Nb–O": 10}, "made": {"Nb–O": 14}}, "guest's_Bader_charge_e": 2.94, "cell's_moment_μB": 0, "film's_strain_energy_eV": 12.61, "atoms_within_3.6_Å_of_the_guest_xyz": "O -0.69 1.58 -0.43; O 1.73 0.33 -0.61; O 0.23 -1.11 1.63; O -1.38 -1.34 -0.61; O -1.75 0.38 1.47; O 0.70 1.85 1.80; Nb -2.34 -1.40 1.21; Nb -1.89 2.48 1.01; O 2.75 -1.92 -0.42; Nb 3.48 -0.15 -0.04; O 1.21 -2.01 -2.64"}, "hops": [{"top_eV": 1.86, "top_is": "the highest point of a pull or a band, as no saddle converged", "neighbours_at_the_top_Å": "O 1.81, O 1.87, O 1.90, O 1.95, O 2.33", "next_site_eV": 0.11, "neighbours_there_Å": "O 1.86, O 1.95, O 1.96, O 1.97, O 2.06, O 2.30", "guest_moves_Å": 0.0, "film's_largest_move_Å": 0.7, "lesser_sites_passed": 2}, {"top_eV": 4.56, "top_is": "the highest point of a pull or a band, as no saddle converged", "next_site_eV": 1.6, "neighbours_there_Å": "O 1.81, O 1.88, O 2.00, O 2.07, O 2.10, O 2.24", "guest_moves_Å": 2.5, "film's_largest_move_Å": 2.7, "lesser_sites_passed": 3}, {"top_eV": 3.54, "top_is": "the highest point of a pull or a band, as no saddle converged", "neighbours_at_the_top_Å": "O 1.87, O 1.88, O 1.92, O 2.00, O 2.01, O 2.75", "next_site_eV": 0.79, "neighbours_there_Å": "O 1.89, O 1.93, O 1.97, O 2.00, O 2.09, O 2.21", "guest_moves_Å": 1.9, "film's_largest_move_Å": 2.0, "lesser_sites_passed": 1}, {"top_eV": 2.59, "neighbours_at_the_top_Å": "O 1.83, O 1.86, O 1.92, O 2.12, O 2.14, O 2.69", "next_site_eV": 1.28, "neighbours_there_Å": "O 1.84, O 1.84, O 1.90, O 1.97, O 2.09", "guest_moves_Å": 1.9, "film's_largest_move_Å": 1.0, "lesser_sites_passed": 1}, {"top_eV": 3.11, "neighbours_at_the_top_Å": "O 1.94, O 1.95, O 2.05, O 2.06, O 2.09, O 2.23, O 2.26, O 2.41", "next_site_eV": 1.42, "neighbours_there_Å": "O 1.89, O 1.98, O 2.02, O 2.03, O 2.05, O 2.12, O 2.47", "guest_moves_Å": 4.2, "film's_largest_move_Å": 2.1, "lesser_sites_passed": 14}, {"top_eV": 3.22, "neighbours_at_the_top_Å": "O 1.82, O 1.87, O 1.94, O 2.04, O 2.11, O 2.64, O 2.73", "next_site_eV": 2.22, "neighbours_there_Å": "O 1.83, O 1.96, O 1.97, O 2.00, O 2.08, O 2.10", "guest_moves_Å": 2.2, "film's_largest_move_Å": 1.6, "lesser_sites_passed": 3}], "film's_bonds_changed_at_the_end": {"broken": {"Nb–O": 24}, "made": {"Nb–O": 21}}, "lasting_change_in_the_film_eV": 0.79}}}, "doubts": ["Some of these results are doubtful; see the notes after them."], "notes_on_the_results": {"doubts": ["The highest top in cell 2 is the highest point of a pull or a band, as no saddle converged, so it's rough, and more often too high than too low."]}, "run_times": ["further relaxations at one charge, in r²SCAN at the searches' cutoff, in our DFT code, 2 runs (106 atoms): 109 to 110 s each on one H100.", "a stretch of the search for hops, in r²SCAN at the searches' cutoff, in our DFT code, 4 runs (106 atoms): 470 to 1,544 s each on one H100.", "searches for saddles and their ends with a learned potential, and not DFT, 4 runs (106 atoms): 481 to 590 s each on one shared H100.", "saddles from proposed paths, in r²SCAN at the searches' cutoff, in our DFT code (106 atoms): 174 s on one H100.", "single points in r²SCAN, with the search for lower states, in our DFT code, 8 runs (105 to 106 atoms): 270 to 1,134 s each on 8 vCPUs (AMD EPYC 9755).", "single points in r²SCAN, then r²SCAN+rVV10, then PBEsol, with the search for lower states, in our DFT code, 5 runs (106 atoms): 152 to 208 s each on 8 vCPUs (AMD EPYC 9755).", "single points in HSE06, then DD-PBE0, with the search for lower states, in our DFT code, 5 runs (106 atoms): 16 to 19 s each on one H100.", "relaxations of the film with the guest taken out, in r²SCAN at the searches' cutoff, in our DFT code, 2 runs (105 atoms): 309 to 432 s each on 4 vCPUs (AMD EPYC 9755).", "single point with r²SCAN, then the RPA, in our DFT code, 3 runs (106 atoms): 40 to 43 s each on one H100."]}